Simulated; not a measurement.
{"formula": "LaCu2AsN", "space_group": "Cmcm", "property": "plasma frequency and Fermi velocity", "method": {"name": "r²SCAN", "program": "The DFT code and BoltzTraP2 26.3.1", "known_error": "In our tests on 28 metals, its plasma frequencies missed the measured ones by 13% in the median and were mostly too high, most of all in the magnets Fe and FeSn, at 1.7 and 2.6 times the measured."}, "notes": ["BoltzTraP2 interpolated the bands from 228 irreducible k-points. The sums over the Fermi surface are at 300 K, without spin–orbit coupling. The plasma frequency is Drude's, unscreened. All electrons are taken to have one mean free path λ, which isn't calculated. Correlations that make electrons heavier are left out."], "values": {"plasma_frequency_eV": 3.49, "rms_fermi_velocity_1e5_m_per_s": 4.84, "resistivity_times_mean_free_path_1e-16_ohm_m2": 20.9, "lowest_plasma_frequency_eV": 3.11, "highest_plasma_frequency_eV": 4.07, "resistivity_times_mean_free_path_along_best_axis_1e-16_ohm_m2": 15.1, "resistivity_times_mean_free_path_along_worst_axis_1e-16_ohm_m2": 26.3}, "structure": {"cell": {"a": 3.765, "b": 11.807, "c": 7.029}, "sites": [["La", "4c", 0, 0.4598, 0.25], ["Cu", "8f", 0, 0.164, 0.0603], ["As", "4c", 0, 0.7343, 0.25], ["N", "4a", 0, 0, 0]], "relaxed_in": "r²SCAN", "starting_structure": "a calculated one from the Alexandria database"}, "ground_state": {"method": "r²SCAN", "program": "dft", "energy_above_hull_meV_per_atom": 25, "magnetic_order": "none"}, "notes_on_the_results": {"notes": ["The plasma frequency is 4.07 eV along a, 3.21 along b and 3.11 along c, with a root mean square of 3.49. On their own k-mesh, these sums have 0.31 states per eV and atom at the Fermi level.", "The resistivity times λ is 15.1 × 10⁻¹⁶ Ω m² along a, 25.5 along b and 26.3 along c, with a harmonic mean of 20.9."]}, "run_times": {"this_property": ["r²SCAN single point with band energies, 3 runs (10 atoms, 288 k-points): from 9 s (bands at 99 k-points) to 15 s (bands at 320 k-points) on 16 vCPUs (AMD EPYC), summing to 38 s.", "BoltzTraP2, band interpolation and Boltzmann transport, 2 runs (10 atoms, 4 bands): 3 s (99 irreducible k-points) and 3 s (228 irreducible k-points) on 4 vCPUs (AMD EPYC).", "Together these used 11 vCPU-minutes."]}}